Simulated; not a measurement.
{"step": "ZrBr2* → ZrBr* + Br*", "face": "D0₂₃-ZrAl₃(110)", "about": "Part of a network of reactions for the thermal atomic layer deposition of ZrAl3 on itself. The slab was cut from the crystal at rev-vdW-DF2's lattice (a = 4.007, c = 17.296 Å), and is 8.6 Å thick, with its lowest 57% of atoms held and Al outermost. In rev-vdW-DF2 it had the lowest surface energy of 26 endings of 5 low-index faces that aren't polar, each in its smallest cell, at chemical potentials midway between those of the film's equilibria with its two neighbouring solids. In rev-vdW-DF2's tests of this slab with Cl, CO and an adatom, a finer k-mesh than the energies' moved an energy of adsorption by up to 0.03 eV (1.9%), a wider cell (where the site was the same) by 0.01 eV (0.7%), and more held layers by 0.05 eV (3.6%), where the percentages are of those energies' mean size. The film is taken to be this form of the crystal, though it may grow in another, or be amorphous.", "method": "Plane-wave PAW DFT in our DFT code. rev-vdW-DF2 made the structures and vibrations, from starts that learned potentials proposed, and r²SCAN+rVV10, optB88-vdW and RPBE are single points on those structures. optB88-vdW is close kin to rev-vdW-DF2, so their agreement shows little, and RPBE has no dispersion, so it binds large fragments too weakly. A star marks what is adsorbed. Each fragment is alone in its cell on a clean face, where a film that grows is crowded and rough. Energies are electronic, with no zero-point energy unless they say so. The slab is Al66Zr18, with its lowest 48 atoms held, in a cell of 1.47 nm² by 25 Å, with a dipole correction. Its k-mesh is 2×2 shifted for structures and 3×3 shifted for energies, which are extrapolated from a Gaussian smearing of 0.2 eV. Each energy had a search for lower electronic states. rev-vdW-DF2's also tested for a magnet, and the other methods have spin only where it found one. Wavenumbers are with the slab held still, so by the reduced mass the stretch of a bond to one of its atoms is too low, by up to about half where that atom is much the lighter. Reactants and products are each at their lowest found, and apart, from runs that aren't among those timed here. Atoms count as bonded within 1.22 times the sum of their covalent radii plus 0.1 Å, and hollows of different stacking aren't told apart.", "search": "The learned potential PET-MAD began 18 scans and 40 guesses with the bonds half made, and refined the lowest, which it also tried at 24 other places. Another learned potential climbed from 32 copies of the lowest tops. DFT tried 2 of the lowest paths, and a lower one may exist. Moves between sites and conformers are taken to be faster than the step. One calculator jumped between all these structures, which is the likely cause of any warning on its trajectory's energy.", "known_errors": ["Against 15 barriers of small molecules on Ru, Rh, Ir and NiAl, derived from measurements (three are those of functionals that match molecular beams, one of them RPBE), the mean absolute error was 0.41 eV (46% of the mean size) in rev-vdW-DF2, 0.50 (55%) in r²SCAN+rVV10, 0.35 (39%) in optB88-vdW and 0.16 (18%) in RPBE. On average rev-vdW-DF2 put the 7 from the gas 0.56 eV (77%) too low, the 5 splittings on the surface 0.29 eV (31%) too low and the 3 recombinations 0.28 eV (22%) too high. In rev-vdW-DF2, 29 differences between them of over 0.2 eV (0.87 on average) were 58% off, and 86% had the right sign. So rev-vdW-DF2 missed our pass mark (0.2 eV and 25%, with differences under 50% off and 85% right in sign). RPBE met it. Trends between faces are barely tested. No measured case had a halogen, a precursor or a large ligand, or was on Mo or a silicide.", "In all 26 whole reactions that were checked against tabulated enthalpies (of metal halides, carbonyls and RuO₄), all four methods put the way from the gaseous precursor to the film too far uphill, by a mean 1.6 to 1.9 eV a molecule (47% to 57% of the mean size). Their spread doesn't show this error, and how it's shared among the steps is unknown.", "A random 162 steps were searched again on PET-MAD alone, about three times as hard and from another seed. In rev-vdW-DF2 its top was over 0.1 eV lower (about 14% of a typical barrier) in 24, and that much higher in 11. Only 10 of the lower ones were converged saddles that lead to the products, and those were at most 0.5 eV lower.", "As a test of the program alone, VASP made r²SCAN+rVV10 single points on the same structures for 1099 steps of smaller fragments without spin. Its barriers differed from our DFT code's by a mean 0.004 eV (0.6% of their mean size), and by at most 0.03."], "outcome": "The top is a saddle that was converged on DFT's forces, with a negative curvature along its mode. DFT relaxations from its two sides gave the structures before and after it. Those could stop at 0.05 eV/Å, so either may be a shelf and no true minimum.", "top_above_the_reactants_eV": {"rev-vdW-DF2": 0.6, "r²SCAN+rVV10": 0.68, "optB88-vdW": 0.59, "RPBE": 0.53, "range": "0.15 eV, 25% of their mean size (0.09 eV without RPBE)"}, "reaction_energy_eV": {"rev-vdW-DF2": 0.09, "r²SCAN+rVV10": 0.1, "optB88-vdW": 0.09, "RPBE": -0.03, "range": "0.13 eV, of values near zero (0.01 eV without RPBE)", "signs": "too near zero to tell"}, "rates": {"about": "By transition-state theory, at kT/h over the highest in free energy of the top and the two sides, with no tunnelling, diffusion or count of equivalent paths. Where two fragments meet, a constant is per site, and is to be multiplied by both coverages. The adsorbate's atoms vibrate harmonically on a rigid slab, with imaginary modes and those under 50 cm⁻¹ raised to that, which understates the entropy of what is loosely bound.", "°C": [200, 300, 400], "forward": {"rev-vdW-DF2_zero_point_change_to_the_top_eV": 0.0, "rev-vdW-DF2_prefactor_over_the_top_at_300_°C_per_s": "1.4e+12", "log10_rate_constant_per_s": {"rev-vdW-DF2": [5.7, 6.9, 7.7], "r²SCAN+rVV10": [5.0, 6.2, 7.1], "optB88-vdW": [5.9, 7.0, 7.8], "RPBE": [6.6, 7.5, 8.2], "range": [1.6, 1.3, 1.1], "range_without_RPBE": [0.9, 0.8, 0.7]}}, "backward": {"rev-vdW-DF2_zero_point_change_to_the_top_eV": -0.01, "rev-vdW-DF2_prefactor_over_the_top_at_300_°C_per_s": "2.6e+12", "log10_rate_constant_per_s": {"rev-vdW-DF2": [7.0, 7.9, 8.6], "r²SCAN+rVV10": [6.3, 7.4, 8.2], "optB88-vdW": [7.1, 8.0, 8.7], "RPBE": [6.5, 7.5, 8.3], "range": [0.8, 0.6, 0.5], "range_without_RPBE": [0.8, 0.6, 0.5]}}}, "in_rev-vdW-DF2": {"apart": {"ZrBr2*": "Zr to 5 Al; Br to 1 Al (×2)", "ZrBr*": "Zr to 5 Al", "Br*": "Br to 2 Al"}, "along_the_path": {"before": {"eV_against_the_top_on_the_structures_mesh": -0.59, "parting_Zr1–Br2_Å": 2.6, "bonded": "Zr to 5 Al; Br to 1 Al (×2)"}, "top": {"eV_against_the_top_on_the_structures_mesh": 0.0, "parting_Zr1–Br2_Å": 3.77, "bonded": "Zr to 5 Al; Br to 2 Al"}, "after": {"eV_against_the_top_on_the_structures_mesh": 0.0, "parting_Zr1–Br2_Å": 3.93, "bonded": "Zr to 5 Al; Br to 2 Al"}}, "at_the_top": {"bonds_to_the_slab_Å": {"Zr1–Al(s)": [2.76, 2.85, 2.87, 2.9, 2.96], "Br2–Al(s)": [2.54, 2.72]}, "own_bonds_Å": {"Zr1–Br3": 2.52}, "bader_charge_e": -0.24, "bader_charges_e": {"Zr1": 1.13, "Br2": -0.78, "Br3": -0.6}, "work_function_eV": {"clean": 4.21, "with_it": 4.85}, "largest_move_of_a_slab_atom_Å": 0.39, "wavenumbers_cm-1": "17 21 28 41 96 112 132 150 279", "structure_Å": "Zr1 0.00 0.00 1.25; Br2 -3.63 -0.68 1.99; Br3 0.15 0.43 3.72; Al(s) 0.02 -0.07 -1.52; Al(s) 0.53 -2.57 0.10; Al(s) 2.55 -0.56 0.11; Al(s) -0.55 2.47 -0.18; Al(s) -2.53 0.50 -0.20; Al(s) -4.56 -1.59 -0.19"}}, "doubts": ["Some of these results are doubtful; see the notes after them."], "notes_on_the_results": {"doubts": ["On a rigid slab the saddle has no imaginary mode, so its lowest one is left out of the rates."]}, "run_times": ["a search for a fragment's poses with the learned potential PET-MAD (87 atoms): 360 s on 16 vCPUs (Intel Xeon).", "a search for a step's saddles with the learned potential PET-MAD (87 atoms): 679 s on 16 vCPUs (Intel Xeon).", "rev-vdW-DF2 search for a saddle and its ends in our DFT code, with the learned potential PET-MAD choosing the steps (87 atoms): 781 s on 16 vCPUs (Intel Xeon).", "rev-vdW-DF2 relaxation of a slab in our DFT code (84 atoms): 34 s on 16 vCPUs (Intel Xeon).", "rev-vdW-DF2 single point on a slab in our DFT code, with a search for lower electronic states, 3 runs (84 to 87 atoms): 63 to 272 s each on 16 vCPUs (AMD EPYC, Intel Xeon).", "r²SCAN+rVV10 single point on a slab in our DFT code, with a search for lower electronic states, 2 runs (84 to 87 atoms): 99 to 111 s each on 16 vCPUs (AMD EPYC).", "optB88-vdW single point on a slab in our DFT code, with a search for lower electronic states, 2 runs (84 to 87 atoms): 56 s each on 16 vCPUs (AMD EPYC).", "RPBE single point on a slab in our DFT code, with a search for lower electronic states, 2 runs (84 to 87 atoms): 31 to 57 s each on 16 vCPUs (AMD EPYC).", "searches for saddles and their ends with a learned potential, and not DFT (87 atoms): 14 s on one shared H100.", "rev-vdW-DF2 force constants of an adsorbate by finite differences in our DFT code (87 atoms): 171 s on 16 vCPUs (AMD EPYC)."]}